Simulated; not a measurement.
{"series": "on hydroxylated β-Ga₂O₃(010), with 5.8 terminal OH and 5.8 bridging OH per nm²: a precursor of Zr binds at O–H and loses NMe₂ as HNMe₂", "what_changes": "the rest of the precursor", "about": "These values are gathered from the members' own records, and the series may have further members that aren't given here. A pair of members is compared in the methods that have both. The methods disagree on it if two put it in opposite orders, each by more than any stated margin, and it's otherwise too close to tell if one is within that margin. Signs are counted likewise. A percentage is null where the mean size is within the margin. Agreement between methods doesn't show that they're right.", "quantities": [{"quantity": "the saddle's energy from the gas, in eV", "methods_and_checks": ["Plane-wave PAW DFT on slabs in the DFT code, with no zero-point terms. A learned potential proposed the structures, r²SCAN+rVV10 converged them, and any other method is a single point on those. This sort of step missed our check against measurements. Against 4 measured apparent activation energies, of silanes with silica's OH and of water with Al–CH₃, with zero-point terms added, r²SCAN+rVV10 was off by 0.27 eV on average (31% of their mean size), and too low in 2. On the same structures the error was 0.26 eV (30%) in HSE06-D3(BJ), 0.28 eV (33%) in rev-vdW-DF2, 0.48 eV (56%) in RPBE. Of 5 differences over 0.3 eV between those cases, r²SCAN+rVV10 had the right sign in 3, and was off by 0.45 eV (55%) on average. One reference was measured in supercritical CO₂, and one is our slope through two measured rates. No barrier of a metal precursor, or on a nitride, was checked. As a rough test of energies, one molecule's ligand exchanges in r²SCAN+rVV10 released this share of a whole cycle's measured heat, which includes the film's condensation: 72% for Al₂O₃. RPBE has no dispersion term, so can put a state that dispersion binds, as it does a large adsorbed molecule, far too high. The methods' agreement is therefore also counted without it."], "members": [{"member": "Zr(NMe₂)₄", "note": "Its own record lists a doubt. Its largest rise ends at a product far above its lowest.", "r²SCAN+rVV10": -1.77, "HSE06-D3(BJ)": -1.65, "rev-vdW-DF2": -1.42, "RPBE": 1.02, "ωB97M-V": -1.83}, {"member": "ZrCp(NMe₂)₃", "note": "Its own record lists a doubt. Its largest rise ends at a product far above its lowest.", "r²SCAN+rVV10": -1.09, "HSE06-D3(BJ)": -1.01, "rev-vdW-DF2": -0.83, "RPBE": 1.46, "ωB97M-V": -0.96}], "agreement": {"margin": 0.03, "all methods but RPBE": {"on_each_member's_sign": {"agree": 2, "disagree": 0}, "on_each_pair's_order": {"agree": 1, "disagree": 0}}, "all methods": {"on_each_member's_sign": {"agree": 0, "disagree": 2}, "on_each_pair's_order": {"agree": 1, "disagree": 0}}, "HSE06-D3(BJ) against r²SCAN+rVV10": {"on_each_member's_sign": {"agree": 2, "disagree": 0}, "on_each_pair's_order": {"agree": 1, "disagree": 0}, "mean_difference": 0.1, "mean_absolute_difference_as_percent_of_the_mean_size": 7.0, "mean_absolute_difference_in_changes_between_members_as_percent_of_their_mean_size": 5.9}, "rev-vdW-DF2 against r²SCAN+rVV10": {"on_each_member's_sign": {"agree": 2, "disagree": 0}, "on_each_pair's_order": {"agree": 1, "disagree": 0}, "mean_difference": 0.305, "mean_absolute_difference_as_percent_of_the_mean_size": 21.3, "mean_absolute_difference_in_changes_between_members_as_percent_of_their_mean_size": 13.2}, "ωB97M-V against r²SCAN+rVV10": {"on_each_member's_sign": {"agree": 2, "disagree": 0}, "on_each_pair's_order": {"agree": 1, "disagree": 0}, "mean_difference": 0.035, "mean_absolute_difference_as_percent_of_the_mean_size": 6.6, "mean_absolute_difference_in_changes_between_members_as_percent_of_their_mean_size": 27.9}, "RPBE against r²SCAN+rVV10": {"on_each_member's_sign": {"agree": 0, "disagree": 2}, "on_each_pair's_order": {"agree": 1, "disagree": 0}, "mean_difference": 2.67, "mean_absolute_difference_as_percent_of_the_mean_size": 186.7, "mean_absolute_difference_in_changes_between_members_as_percent_of_their_mean_size": 35.3}}}, {"quantity": "the reaction energy, in eV", "methods_and_checks": ["Plane-wave PAW DFT on slabs in the DFT code, with no zero-point terms. A learned potential proposed the structures, r²SCAN+rVV10 converged them, and any other method is a single point on those. This sort of step missed our check against measurements. Against 4 measured apparent activation energies, of silanes with silica's OH and of water with Al–CH₃, with zero-point terms added, r²SCAN+rVV10 was off by 0.27 eV on average (31% of their mean size), and too low in 2. On the same structures the error was 0.26 eV (30%) in HSE06-D3(BJ), 0.28 eV (33%) in rev-vdW-DF2, 0.48 eV (56%) in RPBE. Of 5 differences over 0.3 eV between those cases, r²SCAN+rVV10 had the right sign in 3, and was off by 0.45 eV (55%) on average. One reference was measured in supercritical CO₂, and one is our slope through two measured rates. No barrier of a metal precursor, or on a nitride, was checked. As a rough test of energies, one molecule's ligand exchanges in r²SCAN+rVV10 released this share of a whole cycle's measured heat, which includes the film's condensation: 72% for Al₂O₃. RPBE has no dispersion term, so can put a state that dispersion binds, as it does a large adsorbed molecule, far too high. The methods' agreement is therefore also counted without it."], "members": [{"member": "Zr(NMe₂)₄", "note": "Its own record lists a doubt. Its largest rise ends at a product far above its lowest.", "r²SCAN+rVV10": -2.47, "HSE06-D3(BJ)": -2.39, "rev-vdW-DF2": -1.99, "RPBE": 0.07, "ωB97M-V": -2.63}, {"member": "ZrCp(NMe₂)₃", "note": "Its own record lists a doubt. In RPBE another of its products lies lower. Its largest rise ends at a product far above its lowest.", "r²SCAN+rVV10": -2.05, "HSE06-D3(BJ)": -1.98, "rev-vdW-DF2": -1.57, "RPBE": 0.49, "ωB97M-V": -2.25}], "agreement": {"margin": 0.03, "all methods but RPBE": {"on_each_member's_sign": {"agree": 2, "disagree": 0}, "on_each_pair's_order": {"agree": 1, "disagree": 0}}, "all methods": {"on_each_member's_sign": {"agree": 0, "disagree": 2}, "on_each_pair's_order": {"agree": 1, "disagree": 0}}, "HSE06-D3(BJ) against r²SCAN+rVV10": {"on_each_member's_sign": {"agree": 2, "disagree": 0}, "on_each_pair's_order": {"agree": 1, "disagree": 0}, "mean_difference": 0.075, "mean_absolute_difference_as_percent_of_the_mean_size": 3.3, "mean_absolute_difference_in_changes_between_members_as_percent_of_their_mean_size": 2.4}, "rev-vdW-DF2 against r²SCAN+rVV10": {"on_each_member's_sign": {"agree": 2, "disagree": 0}, "on_each_pair's_order": {"agree": 1, "disagree": 0}, "mean_difference": 0.48, "mean_absolute_difference_as_percent_of_the_mean_size": 21.2, "mean_absolute_difference_in_changes_between_members_as_percent_of_their_mean_size": 0.0}, "ωB97M-V against r²SCAN+rVV10": {"on_each_member's_sign": {"agree": 2, "disagree": 0}, "on_each_pair's_order": {"agree": 1, "disagree": 0}, "mean_difference": -0.18, "mean_absolute_difference_as_percent_of_the_mean_size": 8.0, "mean_absolute_difference_in_changes_between_members_as_percent_of_their_mean_size": 9.5}, "RPBE against r²SCAN+rVV10": {"on_each_member's_sign": {"agree": 0, "disagree": 2}, "on_each_pair's_order": {"agree": 1, "disagree": 0}, "mean_difference": 2.54, "mean_absolute_difference_as_percent_of_the_mean_size": 112.4, "mean_absolute_difference_in_changes_between_members_as_percent_of_their_mean_size": 0.0}}}]}